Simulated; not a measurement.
{"formula": "NaGdMgWO6", "space_group": "P2_1", "property": "relaxed structure and formation energy", "method": {"name": "r²SCAN", "program": "dft", "known_error": "On oxides and halides in our tests, it missed measured formation enthalpies by 0.07 eV per atom and volumes by 1% on average. Its competing phases and elements may have used any of our builds. Put on one zero, their energies agreed within 0.13 meV per atom in nine of ten, but about one magnetic run in fifty ended in another state."}, "notes": ["A learned potential took the relaxation's first steps, and DFT finished it. No distortion of lower symmetry was looked for, except any that an order of spins or orbitals brings, so the crystal may be unstable against one.", "The values with spin–orbit coupling rest on a further run, with no atom moved and the spins started along c. All the others leave it out.", "The hull is built from a list of measured and predicted phases of these elements, in the same method. Most of those were relaxed by a learned potential and then loosely by DFT, which in a few left the potential's cell as it was.", "In our tests the cohesive energies of 22 transition metals missed by 0.4 eV per atom on average, and a compound carries its elements' errors in proportion.", "A label such as O1 counts that element's sites, in the structure's order.", "Our list of phases has no other structure of this formula, so none was compared.", "In a wide-gap oxide of Ti, V, Nb, Ta, Mo or W, the gap in r²SCAN is typically 0 to 15% below the measured edge of absorption, by our tests.", "r²SCAN can choose the wrong magnetic order, or give one to a crystal that really has none."], "values": {"formation_energy_eV_per_atom": -2.894, "energy_above_hull_meV_per_atom": 0, "cohesive_energy_eV_per_atom": 6.08, "band_gap_eV": 3.88, "gap_is_direct": false, "least_direct_gap_eV": 3.99, "density_g_per_cm3": 6.95, "volume_Å3_per_atom": 11.57, "magnetic_order": "antiferromagnetic", "kind_of_order_is_decided_in_this_method": true, "net_moment_μB_per_formula_unit": 0.0, "formation_energy_with_spin_orbit_eV_per_atom": -2.888, "band_gap_with_spin_orbit_eV": 3.8, "dimensions_of_bonding": 3, "is_polar": true, "nearest_neighbours_Å": {"W–O": 1.82, "Mg–O": 2.05, "Gd–O": 2.29, "Na–O": 2.32}, "neighbours": {"Na": "8 O (4 at 2.32 to 2.47 and 4 at 2.81 to 2.86 Å) [2 more O at 3.10 to 3.11 Å]", "Gd": "8 O at 2.29 to 2.57 Å [1 more O at 3.17 Å]", "Mg": "6 O at 2.05 to 2.12 Å [MgO₆ octahedron, angles 84 to 96°]", "W": "6 O at 1.82 to 2.09 Å [WO₆ octahedron, uneven bonds, angles 82 to 97°]", "O1 and O2": "1 W at 1.85 to 1.88 Å, 1 Mg at 2.05 to 2.09 Å, 2 Na (1 at 2.34 to 2.36 and 1 at 2.81 Å) and 1 Gd at 2.57 Å", "O3": "1 Mg at 2.09 Å, 1 W at 2.09 Å and 2 Gd at 2.29 and 2.36 Å", "O4": "1 W at 1.82 Å, 1 Mg at 2.05 Å and 2 Na at 2.32 and 2.47 Å", "O5 and O6": "1 W at 1.96 to 1.99 Å, 1 Mg at 2.06 to 2.12 Å, 2 Gd at 2.34 to 2.48 Å and 1 Na at 2.83 to 2.86 Å"}, "shortest_distances_of_other_pairs_Å": {"Na–W": 3.16, "Gd–Mg": 3.17, "Na–Mg": 3.2, "Gd–W": 3.21, "Mg–W": 3.76, "Gd–Gd": 3.76, "Na–Na": 3.82, "Na–Gd": 3.93}, "lowest_mixture_of_other_formulas": [{"formula": "Gd2WO6", "space_group": "P2/c", "share_of_atoms": 0.45, "formation_energy_eV_per_atom": -3.247, "structure_is_by_analogy": true}, {"formula": "Na2WO4", "space_group": "Fd-3m", "share_of_atoms": 0.35, "formation_energy_eV_per_atom": -2.339, "structure_is_from": "the Materials Project"}, {"formula": "MgO", "space_group": "Fm-3m", "share_of_atoms": 0.2, "formation_energy_eV_per_atom": -2.973, "structure_is_from": "the Materials Project"}], "energy_above_that_mixture_meV_per_atom": -20}, "structure": {"cell": {"a": 5.378, "b": 5.506, "c": 7.813, "beta": 90.31}, "sites": [["Na", "2a", 0.2467, 0, 0.001], ["Gd", "2a", 0.2618, 0.0876, 0.5005], ["Mg", "2a", 0.2504, 0.5377, 0.7537], ["W", "2a", 0.2409, 0.5318, 0.2348], ["O", "2a", 0.0465, 0.217, 0.7784], ["O", "2a", 0.0699, 0.2359, 0.2174], ["O", "2a", 0.1552, 0.5037, 0.4949], ["O", "2a", 0.3272, 0.5586, 0.011], ["O", "2a", 0.4466, 0.8073, 0.3087], ["O", "2a", 0.4699, 0.8311, 0.6914]], "relaxed_in": "r²SCAN", "before_relaxation": {"source": "a calculated one from the Open Quantum Materials Database", "space_group": "P2_1", "cell": {"a": 5.362, "b": 5.491, "c": 7.799, "beta": 90.34}, "sites": [["Na", "2a", 0.2497, 0, 0.0013], ["Gd", "2a", 0.2637, 0.0921, 0.5008], ["Mg", "2a", 0.25, 0.5393, 0.7534], ["W", "2a", 0.239, 0.5331, 0.2351], ["O", "2a", 0.0544, 0.2159, 0.7787], ["O", "2a", 0.0721, 0.2314, 0.2167], ["O", "2a", 0.1526, 0.5053, 0.4961], ["O", "2a", 0.3268, 0.5629, 0.0089], ["O", "2a", 0.4451, 0.8128, 0.3098], ["O", "2a", 0.4669, 0.833, 0.6896]]}}, "notes_on_the_results": {"notes": ["Through its 8 O, Na shares faces with 1 Mg and 1 W, edges with 2 Na, 2 Gd, 2 Mg and 2 W, and corners with 2 Na, 4 Gd, 1 Mg and 1 W. Through its 8 O, Gd shares faces with 1 Mg and 1 W, edges with 2 Na, 2 Gd, 2 Mg and 2 W, and corners with 4 Na, 2 Gd, 1 Mg and 1 W. Through its 6 O, Mg shares faces with 1 Na and 1 Gd, edges with 2 Na and 2 Gd, and corners with 1 Na, 1 Gd and 6 W. Through its 6 O, W shares faces with 1 Na and 1 Gd, edges with 2 Na and 2 Gd, and corners with 1 Na, 1 Gd and 6 Mg.", "The formation energy is relative to bcc Na, ferromagnetic hcp Gd, hcp Mg, bcc W and O₂ molecules.", "The band gap is indirect, from the zone-boundary point k = (0.5, 0, −0.5) to Γ. The least direct gap lies at Γ. Here k is in the reciprocal axes of the conventional cell."]}, "run_times": {"relaxation_and_ground_state": ["The learned potential PET-OMat, first guess at the structure, which DFT may not use (20 atoms): 15 s on 4 vCPUs (AMD EPYC).", "r²SCAN single point, 9 runs (spin-polarised): from 11 s (20 atoms, 24 k-points, light settings) to 42 s (40 atoms, 12 k-points, light settings) on 4 vCPUs (AMD EPYC), summing to 3.5 min.", "r²SCAN single point, 10 runs (spin-polarised): from 17 s (40 atoms, 18 k-points, light settings) to 35 s (20 atoms, 168 k-points) on 16 vCPUs (AMD EPYC), summing to 3.6 min.", "r²SCAN relaxation (20 atoms, 36 k-points, spin-polarised, 6 steps): 20 s on 16 vCPUs (AMD EPYC).", "r²SCAN single point with band energies, 3 runs (20 atoms, spin-polarised): from 14 s (24 k-points, bands at 13 k-points) to 79 s (168 k-points, bands at 153 k-points) on 16 vCPUs (AMD EPYC), summing to 2.2 min.", "r²SCAN+SOC single point with band energies (20 atoms, 24 k-points, bands at 13 k-points): 80 s on 16 vCPUs (AMD EPYC).", "Together these used 2.3 vCPU-hours."]}}